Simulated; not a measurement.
{"formula": "HfTe2", "space_group": "P6_3mc", "property": "Bader charges", "method": {"name": "r²SCAN+rVV10, with Bader's analysis of the density", "program": "our DFT code", "known_error": "In our tests on over 100 crystals, our DFT code's and VASP's mean charges of an element differed by 0.01 e in the median, and by about 0.3 e at most, in perchlorates, where our DFT code's match a calculation with all the electrons."}, "notes": ["A Bader charge is not an oxidation state: in a salt it's usually smaller, and in an alloy it also counts how the atoms share the space.", "Our own script averages the atoms' charges, and gives any maximum of the density on a bond between two like atoms of a non-metal or metalloid to those atoms.", "Electrons between the atoms, as in an electride, count as an atom's unless the density has a maximum there.", "The values leave out spin–orbit coupling."], "caution": "The crystal's structure or ground state is in some doubt; see the notes after the results.", "values": {"mean_charges_e": {"Hf": 1.82, "Te": -0.91}, "mean_basin_volumes_Å3": {"Hf": 14.8, "Te": 39.6}}, "structure": {"cell": {"a": 3.977, "c": 13.742}, "sites": [["Hf", "2b", "1/3", "2/3", 0], ["Te", "2a", 0, 0, 0.1273], ["Te", "2b", "1/3", "2/3", 0.3734]], "relaxed_in": "r²SCAN+rVV10", "starting_structure": "a calculated one from the Open Quantum Materials Database"}, "ground_state": {"method": "r²SCAN+rVV10", "program": "our DFT code", "energy_above_hull_meV_per_atom": 7, "magnetic_order": "none"}, "notes_on_the_results": {"notes": ["The remaining notes are on the crystal's structure and ground state.", "The crystal's relaxation began in space group Cmc2_1 with 6 atoms in the primitive cell, and ended within 0.03 Å of the higher symmetry of space group P6_3mc.", "The crystal lies 7 meV per atom above another structure of this formula, one from the Materials Project in space group P-3m1.", "The ground state's bands, in r²SCAN+rVV10, touch or overlap only slightly, and that functional can close a real gap.", "Spin–orbit coupling takes the ground state's density of states at the Fermi level from 0.14 to 0.22 per eV per atom."]}, "run_times": {"this_property": ["Our DFT code, r²SCAN+rVV10 single point with Bader charges (6 atoms, 480 k-points): 50 s on 4 vCPUs (AMD EPYC)."]}}